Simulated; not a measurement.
{"formula": "RbK2IBr4", "space_group": "C2/c", "property": "electric field gradients and quadrupole couplings", "method": {"name": "r²SCAN+rVV10", "program": "dft", "known_error": "In our tests on 74 crystals, 83 quadrupole couplings of various elements lay typically 10% from the measured ones, and within 25% four times in five, though small ones can be far off."}, "notes": ["The gradients are for atoms at rest. Vzz is the tensor's principal value of largest size. A coupling is the size of eQVzz/h, for the isotope's tabulated quadrupole moment Q (Stone, IAEA, INDC(NDS)-0833, 2021). A site's number counts its element's sites in the structure's order.", "Spin–orbit coupling is left out, which can move the gradients at and beside I. In our tests it moved some heavy elements' by next to nothing, and Bi's in Bi₂Se₃ by over half.", "The remaining notes are on the crystal's structure and ground state.", "The gap of a halide in r²SCAN+rVV10 is typically 25 to 35% too narrow, by our tests."], "caution": "Some of these results are doubtful; see the notes after them.", "values": {"sites": {"Rb": {"Vzz_1e21_V_per_m2": -5.18, "asymmetry": 0.71, "isotope": "87Rb", "quadrupole_coupling_size_MHz": 16.7, "highest_NQR_line_MHz": 9.05}, "K1": {"Vzz_1e21_V_per_m2": -2.47, "asymmetry": 0.55, "isotope": "39K", "quadrupole_coupling_size_MHz": 3.61, "highest_NQR_line_MHz": 1.89}, "K2": {"Vzz_1e21_V_per_m2": 3.52, "asymmetry": 0.62, "isotope": "39K", "quadrupole_coupling_size_MHz": 5.13, "highest_NQR_line_MHz": 2.72}, "I": {"Vzz_1e21_V_per_m2": 179, "asymmetry": 0.01, "isotope": "127I", "quadrupole_coupling_size_MHz": 2976, "highest_NQR_line_MHz": 893}, "Br1": {"Vzz_1e21_V_per_m2": 45.5, "asymmetry": 0.12, "Vzz_axis": "towards a neighbouring I", "isotope": "79Br", "quadrupole_coupling_size_MHz": 339, "highest_NQR_line_MHz": 170}, "Br2": {"Vzz_1e21_V_per_m2": 3.02, "asymmetry": 0.87, "Vzz_axis": "at 84° to its shortest bond (to K)", "isotope": "79Br", "quadrupole_coupling_size_MHz": 22.5, "highest_NQR_line_MHz": 12.6}}}, "structure": {"cell": {"a": 12.606, "b": 14.369, "c": 9.196, "beta": 130.44}, "sites": [["Rb", "4a", 0, 0, 0], ["K", "4b", 0, 0.5, 0], ["K", "4c", 0.25, 0.25, 0], ["I", "4d", 0.25, 0.25, 0.5], ["Br", "8f", 0.0569, 0.2564, 0.5473], ["Br", "8f", 0.2414, 0.4658, -0.0059]], "relaxed_in": "r²SCAN+rVV10", "starting_structure": "a calculated one from the Alexandria database"}, "ground_state": {"method": "r²SCAN+rVV10", "program": "dft", "energy_above_hull_meV_per_atom": 100, "magnetic_order": "none"}, "notes_on_the_results": {"notes": ["By Löwdin's projections, Br1's p orbital along the axis of Vzz holds 1.55 electrons, and the two across it 1.96 each on average; Br2's p orbital along the axis of Vzz holds 1.93 electrons, and the two across it 1.94 each on average. These counts move charge from anions to cations, so they compare only between sites with like neighbours, and to about 0.03 electron. In our tests such counts followed large changes of a gradient, but not always those of about 10%.", "Where the asymmetry is near 1, Vzz's sign and axis say little."]}, "run_times": {"this_property": ["r²SCAN+rVV10 single point with electric field gradients (16 atoms, 60 k-points): 9 s on 16 vCPUs (Intel Xeon).", "r²SCAN+rVV10 single point (16 atoms, 60 k-points): 36 s on 16 vCPUs (Intel Xeon).", "Together these used 12 vCPU-minutes."]}}